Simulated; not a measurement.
{"formula": "TaBr2F2", "space_group": "Immm", "property": "relaxed structure and formation energy", "method": {"name": "r²SCAN+rVV10", "program": "dft", "known_error": "On crystals of molecules or chains in our tests, it missed measured formation enthalpies by 0.07 eV per atom and volumes by 3% on average; but in 131 F-rich crystals, r²SCAN+rVV10, mostly without a U, made every volume smaller than the measured one, by 6% on average. Its competing phases and elements may have used any of our builds. Put on one zero, their energies agreed within 0.13 meV per atom in nine of ten, but about one magnetic run in fifty ended in another state."}, "notes": ["The values with spin–orbit coupling rest on a further run, with no atom moved. All the others leave it out.", "The hull is built from a list of measured and predicted phases of these elements, in the same method. Most of those were relaxed by a learned potential and then loosely by DFT, which in a few left the potential's cell as it was.", "In our tests the cohesive energies of 22 transition metals missed by 0.4 eV per atom on average, and a compound carries its elements' errors in proportion.", "A label such as Br1 counts that element's sites, in the structure's order.", "The formation energy is relative to bcc Ta, solid Br₂ and F₂ molecules.", "Our list of phases has no other structure of this formula, so none was compared.", "The gap of a halide in r²SCAN+rVV10 is typically 25 to 35% too narrow, by our tests."], "structure": {"cell": {"a": 6.923, "b": 7.771, "c": 7.871}, "sites": [["Ta", "4e", 0.2136, 0, 0], ["Br", "4i", 0, 0, 0.2651], ["Br", "4j", 0.5, 0, 0.2245], ["F", "8n", 0.2261, 0.2415, 0]], "relaxed_in": "r²SCAN+rVV10", "before_relaxation": {"source": "a calculated one from the Open Quantum Materials Database", "space_group": "Immm", "cell": {"a": 6.906, "b": 7.678, "c": 7.879}, "sites": [["Ta", "4e", 0.2142, 0, 0], ["Br", "4i", 0, 0, 0.266], ["Br", "4j", 0.5, 0, 0.2248], ["F", "8n", 0.2235, 0.2474, 0]]}}, "values": {"formation_energy_eV_per_atom": -2.215, "energy_above_hull_meV_per_atom": 0, "cohesive_energy_eV_per_atom": 4.83, "band_gap_eV": 2.24, "gap_is_direct": false, "least_direct_gap_eV": 2.4, "density_g_per_cm3": 5.94, "volume_Å3_per_atom": 21.17, "magnetic_order": "none", "formation_energy_with_spin_orbit_eV_per_atom": -2.211, "band_gap_with_spin_orbit_eV": 2.2, "least_direct_gap_with_spin_orbit_eV": 2.36, "dimensions_of_bonding": 1, "is_polar": false, "nearest_neighbours_Å": {"Ta–F": 1.88, "Ta–Br": 2.56}, "neighbours": {"Ta": "2 F at 1.88 Å (175° apart), 4 Br (2 at 2.56 and 2 at 2.66 Å) and 1 Ta at 2.96 Å [TaF₂Br₄ octahedron, angles 83 to 109°]", "Br1": "2 Ta at 2.56 Å (71° apart)", "Br2": "2 Ta at 2.66 Å (97° apart)", "F": "1 Ta at 1.88 Å"}, "lowest_mixture_of_other_formulas": [{"formula": "TaF5", "space_group": "C2/m", "share_of_atoms": 0.48, "formation_energy_eV_per_atom": -3.488, "structure_is_from": "the Materials Project"}, {"formula": "Ta2Br5", "space_group": "Ia-3d", "share_of_atoms": 0.28, "formation_energy_eV_per_atom": -1.029, "structure_is_from": "the Materials Project"}, {"formula": "TaBr5", "space_group": "Pnma", "share_of_atoms": 0.24, "formation_energy_eV_per_atom": -1.05, "structure_is_from": "the Materials Project"}], "energy_above_that_mixture_meV_per_atom": 0}, "notes_on_the_results": {"notes": ["DFT reaches this structure both by itself and after a learned potential has taken the relaxation's first steps. No distortion of lower symmetry was looked for, except any that an order of spins or orbitals brings, so the crystal may be unstable against one.", "Through its 4 Br and 2 F, Ta shares edges with 2 Ta.", "The strongest bonds, judged by their lengths, form chains, and the shortest contact between those is Br–F at 3.32 Å.", "No moments survive from a start with parallel spins.", "The band gap is indirect, from the zone-boundary point k = (0, 0.5, 0.5) to Γ. The least direct gap lies at Γ. Here k is in the reciprocal axes of the conventional cell."]}, "run_times": {"relaxation_and_ground_state": ["The learned potential PET-MAD, first guess at the structure, which DFT may not use (10 atoms): 10 s on 4 vCPUs (Intel Xeon).", "r²SCAN+rVV10 single point, 3 runs (10 atoms): from 4 s (3×3×3 k-mesh) to 12 s (45 k-points, spin-polarised) on 4 vCPUs, summing to 27 s.", "r²SCAN+rVV10 relaxation, 3 runs (10 atoms): from 11 s (3×3×3 k-mesh, 5 steps) to 28 s (45 k-points, 9 steps) on 4 vCPUs (Intel Xeon), summing to 53 s.", "r²SCAN+rVV10 relaxation (10 atoms, 192 k-points, 2 steps): 8 s on 16 vCPUs (Intel Xeon).", "r²SCAN+rVV10 single point with band energies, 2 runs (10 atoms, 45 k-points): 9 s (bands at 11 k-points) and 12 s (bands at 52 k-points) on 4 vCPUs (Intel Xeon).", "r²SCAN+rVV10+SOC single point with band energies (10 atoms, 3×3×3 k-mesh, bands at 12 k-points): 10 s on 16 vCPUs (AMD EPYC).", "Together these used 12 vCPU-minutes."]}}